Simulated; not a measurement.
{"formula": "Bi6IrO12", "space_group": "R-3", "property": "altermagnetism and spin splitting", "method": {"name": "r²SCAN", "program": "dft", "known_error": "Its classing of a given order agreed with a second analysis for all 137 antiferromagnets in our tests, so it is as sure as the calculated order and structure."}, "notes": ["In the calculated order, spins are opposed in all of the Ir–Ir pairs at 6.73 Å and in none at 8.62 Å. The real crystal's pattern can be another.", "The values leave out spin–orbit coupling.", "The remaining notes are on the crystal's structure and ground state.", "The ground state's band edges weren't searched for again with spin–orbit coupling, so its gap with that may be too wide. The ground state's two gaps alone don't show whether spin–orbit coupling has inverted the bands.", "With spin–orbit coupling a gap in r²SCAN is usually too narrow, unless the bands are inverted, so it needn't be nearer the real one than the gap without.", "The magnetic orders were compared without spin–orbit coupling, which is strong on Ir, and can change which is lowest.", "r²SCAN can choose the wrong magnetic order, or give one to a crystal that really has none."], "caution": "The crystal's structure or ground state is in some doubt; see the notes after the results.", "structure": {"cell": {"a": 10.344, "c": 9.329}, "sites": [["Bi", "18f", 0.0484, 0.2416, 0.6583], ["Ir", "3a", 0, 0, 0], ["O", "18f", 0.0399, 0.2027, 0.3888], ["O", "18f", 0.0452, 0.1748, 0.8856]], "relaxed_in": "r²SCAN", "starting_structure": "a calculated one from the Alexandria database"}, "values": {"is_altermagnet": false, "largest_spin_moment_within_a_sphere_μB": 1.01}, "ground_state": {"method": "r²SCAN", "program": "dft", "energy_above_hull_meV_per_atom": 17, "magnetic_order": "antiferromagnetic"}, "notes_on_the_results": {"notes": ["It isn't an altermagnet, since a translation takes one spin's atoms to the other's, which makes the two spins' bands the same at every k-point. None of the orders that were searched is one.", "The remaining notes are on the crystal's structure and ground state.", "Without a U, the gap in r²SCAN of a compound with moments on an open d shell can be several times too narrow."]}}